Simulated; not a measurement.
{"formula": "Sr4GdBiO8", "space_group": "P2/m", "property": "orbital make-up of the electronic states", "method": {"name": "r²SCAN, with Löwdin's projections of the states", "program": "our DFT code", "known_error": "In our tests on 61 crystals, our DFT code and VASP agreed within 0.05 eV on a centre and 1 point on a share nine times in ten, but another choice of orbitals often changes a share by 10 to 60% of itself, and typically moves a centre by 0.1 eV, or by 0.3 for an early metal's d and 0.7 for a metal's p."}, "notes": ["Our DFT code projects the states on free atoms' orbitals, made orthogonal by Löwdin's method, and our own script averages over energy, so counts and shares are approximate.", "A shell's centre is the mean energy of the middle 80% of its filled states, over all its element's atoms, and its marks are the means around their 10% and 90% points. Its count includes its share of the bonds, so a formally empty shell has one too.", "What a shell has below the lowest energy that is counted, as in the 2s bands of N, O and F, is left out, so its count can be short.", "r²SCAN puts Gd's filled 4f states about 3 eV too high, and its empty ones too low.", "Energies are from the valence-band top, and states are counted down to −12 eV, or −17 for Bi 6s. A shell may have gaps between its marks, so its centre is a mean and needn't be a level. Weight in a distant band can pull a mark far out, and the centre too.", "The shares of the highest filled and the lowest empty state are means over any states that are degenerate with them. Those within 0.3 eV can differ, since a flatter band nearby can outweigh that state.", "The rest of the states lies in shells that aren't named, such as most elements' outer s, or in no orbital, as between the atoms. Most metals' empty p shells aren't projected on, so their neighbours' counts and shares take in part of that weight.", "The empty d shell of Sr is projected on for the shares, and not for the counts.", "The d shells of Sr and Gd are wide enough to take in part of the neighbours' states, so their weight in the filled states can be too high.", "These states are calculated without spin–orbit coupling, which would split Bi 6p and Gd 4f.", "The remaining notes are on the crystal's structure and ground state.", "r²SCAN can choose the wrong magnetic order, or give one to a crystal that really has none."], "caution": "The crystal's structure or ground state is in some doubt; see the notes after the results.", "structure": {"cell": {"a": 6.194, "b": 3.524, "c": 10.252, "beta": 90.36}, "sites": [["Sr", "2m", 0.0643, 0, 0.311], ["Sr", "2m", 0.4242, 0, 0.8271], ["Gd", "1b", 0, 0.5, 0], ["Bi", "1h", 0.5, 0.5, 0.5], ["O", "2m", 0.2322, 0, 0.055], ["O", "2m", 0.2868, 0, 0.5443], ["O", "2n", 0.1437, 0.5, 0.795], ["O", "2n", 0.3696, 0.5, 0.3167]], "relaxed_in": "r²SCAN", "starting_structure": "a calculated one, made by putting other elements into a structure from the Materials Project or the Crystallography Open Database and relaxing it with the learned potential PET-OMat"}, "values": {"filled_shells": {"Gd 5d": {"electrons_per_atom": 1.3, "centre_eV": -1.7, "lower_mark_eV": -2.3, "upper_mark_eV": -1.1}, "Gd 4f": {"electrons_per_atom": 7.1, "centre_eV": -1.68, "lower_mark_eV": -1.9, "upper_mark_eV": -0.7}, "Bi 6s": {"electrons_per_atom": 1.1, "centre_eV": -9.62, "lower_mark_eV": -10.4, "upper_mark_eV": -8.9}, "Bi 6p": {"electrons_per_atom": 1.2, "centre_eV": -4.69, "lower_mark_eV": -5.2, "upper_mark_eV": -3.8}, "O 2p": {"electrons_per_atom": 5.1, "centre_eV": -1.93, "lower_mark_eV": -4.0, "upper_mark_eV": -0.6}}, "shares_within_0.3_eV_of_the_valence_band_top_percent": {"O 2p": 76, "Gd 4f": 16, "Sr 4d": 3, "the rest": 3}, "shares_within_0.3_eV_of_the_conduction_band_bottom_percent": {"O 2p": 61, "Bi 6s": 21, "Sr 4d": 4, "Gd 4f": 1, "the rest": 13}, "shares_of_the_highest_filled_state_percent": {"O 2p": 84, "Gd 4f": 13, "Sr 4d": 1, "the rest": 3}, "shares_of_the_lowest_empty_state_percent": {"O 2p": 54, "Bi 6s": 21, "Sr 4d": 4, "the rest": 20}}, "ground_state": {"method": "r²SCAN", "program": "our DFT code", "energy_above_hull_meV_per_atom": 47, "magnetic_order": "antiferromagnetic"}, "notes_on_the_results": {"notes": ["The remaining notes are on the crystal's structure and ground state.", "In r²SCAN, a gap as narrow as this crystal's is often half the real one, or less."]}, "run_times": {"this_property": ["Our DFT code, r²SCAN single point with density of states, 2 runs (28 atoms, 5×5×5 k-mesh, 10×10×10 k-mesh for the density of states, spin-polarised): 4.9 to 6.8 min each on 16 vCPUs (Intel Xeon).", "Of these, the runs added for the analysis of the shells (methods run: r²SCAN) used 78 vCPU-minutes.", "Of these, the runs added for the analysis of the band edges (methods run: r²SCAN) used 1.8 vCPU-hours.", "A calculation may also rest on runs that weren't added for it."]}}